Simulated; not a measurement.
{"fragment": "C", "formula": "C", "face": "RuAl(100)", "about": "Part of a network of reactions for the thermal atomic layer deposition of RuAl on itself. The slab was cut from the crystal at rev-vdW-DF2's lattice (a = 2.993 Å), and is 8.8 Å thick, with its lowest 57% of atoms held and Al outermost. In rev-vdW-DF2 it had the lowest surface energy of 8 endings of 5 low-index faces that aren't polar, each in its smallest cell, at chemical potentials midway between those of the film's equilibria with its two neighbouring solids. In rev-vdW-DF2's tests of this slab with Cl, CO and an adatom, a finer k-mesh than the energies' moved an energy of adsorption by up to 0.02 eV (0.9%), a wider cell (where the site was the same) by 0.02 eV (0.9%), and more held layers by 0.02 eV (1.2%), where the percentages are of those energies' mean size.", "method": "Plane-wave PAW DFT. rev-vdW-DF2 made the structures and vibrations, from starts that learned potentials proposed, and r²SCAN+rVV10, optB88-vdW and RPBE are single points on those structures. optB88-vdW is close kin to rev-vdW-DF2, so their agreement shows little, and RPBE has no dispersion, so it binds large fragments too weakly. A star marks what is adsorbed. Each fragment is alone in its cell on a clean face, where a film that grows is crowded and rough. Energies are electronic, with no zero-point energy unless they say so. The slab is Al48Ru36, with its lowest 48 atoms held, in a cell of 1.07 nm² by 22.5 Å, with a dipole correction. Its k-mesh is 2×2 shifted for structures and 3×3 for energies, which are extrapolated from a Gaussian smearing of 0.2 eV. Each energy had a search for lower electronic states. rev-vdW-DF2's also tested for a magnet, and the other methods have spin only where it found one. Free molecules and solids were relaxed in rev-vdW-DF2 too, in cells and meshes of their own, and each method has one cutoff for them and the slab. Atoms count as bonded within 1.22 times the sum of their covalent radii plus 0.1 Å, and hollows of different stacking aren't told apart. Wavenumbers are with the slab held still, so by the reduced mass the stretch of a bond to one of its atoms is too low, by up to about half where that atom is much the lighter.", "search": "The learned potential PET-MAD relaxed 32 starts, which were made by docking it at random sites. Another learned potential relaxed 48 more starts. DFT relaxed 2 of the proposed structures.", "known_errors": ["Against 9 binding energies of H, O and small molecules on Ru, Rh and Ir, derived from measurements, the mean absolute error was 0.33 eV (29% of the mean size) in rev-vdW-DF2, 0.49 (43%) in r²SCAN+rVV10, 0.33 (29%) in optB88-vdW and 0.29 (25%) in RPBE. In rev-vdW-DF2, all of them were too strong. RPBE's error is mostly that of NH₃ and two alkanes, which it binds too weakly or not at all. In rev-vdW-DF2, 7 differences between them of over 0.2 eV (0.61 on average) were 25% off, and 100% had the right sign. So rev-vdW-DF2 missed our pass mark (0.2 eV and 25%, with differences under 50% off and 85% right in sign). Trends between faces are barely tested. No measured case had a halogen, a precursor or a large ligand, or was on Mo or a compound.", "A random 75 early fragments were searched again, about three times as hard and from another seed. In rev-vdW-DF2 that found a state over 0.1 eV lower (3% of a mean formation energy) in 6 of them, by at most 0.8 eV. The larger ones among them had had about 50 to 65 starts on PET-MAD, where later ones have 112."], "formation_energy_eV": {"reaction": "CH4(g) → C* + 2 H2(g)", "rev-vdW-DF2": 2.53, "r²SCAN+rVV10": 2.88, "optB88-vdW": 2.47, "RPBE": 2.68, "range": "0.41 eV, 16% of their mean size (0.41 eV without RPBE)", "signs": "agree"}, "in_rev-vdW-DF2": {"bonded": "C to 4 Al and 1 Ru", "bonds_to_the_slab_Å": {"C1–Al(s)": [2.06, 2.06, 2.06, 2.06], "C1–Ru(s)": [2.4]}, "bader_charge_e": -2.5, "work_function_eV": {"clean": 3.36, "with_it": 3.81}, "d_band_centre_of_the_bonded_atoms_when_clean_eV": -1.24, "largest_move_of_a_slab_atom_Å": 0.29, "wavenumbers_cm-1": "414 503 504", "poses_and_their_eV_above_it_on_the_structures_mesh": [["C to 4 Al and 1 Ru", 0.0], ["C to 2 Al and 2 Ru", 0.56]], "structure_Å": "C1 0.00 0.00 0.84; Ru(s) 0.00 0.00 -1.55; Al(s) -1.90 -0.38 0.13; Al(s) -0.38 1.90 0.13; Al(s) 1.90 0.38 0.13; Al(s) 0.38 -1.89 0.13"}, "run_times": ["a search for a fragment's poses with the learned potential PET-MAD (85 atoms): 76 s on 16 vCPUs (AMD EPYC).", "relaxations with a learned potential, and not DFT (85 atoms): 5 s on one shared H100.", "rev-vdW-DF2 relaxation of a slab, 3 runs (84 to 85 atoms): 28 to 50 s each on 16 vCPUs (AMD EPYC).", "rev-vdW-DF2 single point on a slab, with a search for lower electronic states, 3 runs (84 to 85 atoms): 15 to 224 s each on 16 vCPUs (AMD EPYC).", "r²SCAN+rVV10 single point on a slab, with a search for lower electronic states, 2 runs (84 to 85 atoms): 130 to 132 s each on 16 vCPUs (AMD EPYC).", "optB88-vdW single point on a slab, with a search for lower electronic states, 2 runs (84 to 85 atoms): 25 to 58 s each on 16 vCPUs (AMD EPYC).", "RPBE single point on a slab, with a search for lower electronic states, 2 runs (84 to 85 atoms): 26 to 35 s each on 16 vCPUs (AMD EPYC).", "rev-vdW-DF2 force constants of an adsorbate by finite differences in the DFT code (85 atoms): 89 s on 16 vCPUs (AMD EPYC)."]}